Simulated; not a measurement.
{"formula": "NaVSi2O6", "space_group": "C2/c", "property": "relaxed structure and ground state", "method": {"name": "B3LYP", "program": "dft", "in_general": "The crystal is relaxed with density functional theory in a plane-wave PAW code, using B3LYP, a hybrid functional that was fitted to molecules, with a fifth of exact exchange, with spin. DFT starts from a learned potential's guess (PET-MAD or PET-OMat) where that lies near the starting structure, and from the starting structure too where the guess goes far. A few collinear magnetic orders are tried wherever a moment survives, and the relaxation keeps the starting symmetry unless such an order lowers it. All this is at 0 K, for perfectly ordered crystals, without zero-point energy, spin–orbit coupling, a Hubbard U or long-range dispersion forces. Here r²SCAN relaxes each crystal first and searches its magnetic orders. B3LYP then relaxes it again on a coarser k-mesh, and its energy is corrected to the usual mesh by the change that r²SCAN shows between the two. In HSE06, where we tested it, that leaves an error of about 2 meV per atom in an insulator, and up to 20 in a metal. Where both functionals give a crystal no moments and a gap of over 0.15 eV, and r²SCAN shows that the coarser mesh displaces its structure, that is corrected in the same way."}, "structure": {"cell": {"a": 9.744, "b": 8.79, "c": 5.359, "beta": 107.31}, "sites": [["Na", "4e", 0, 0.2038, 0.25], ["V", "4e", 0, 0.5952, 0.25], ["Si", "8f", 0.2078, 0.0897, 0.7558], ["O", "8f", 0.117, 0.4207, 0.1477], ["O", "8f", 0.1361, 0.2548, 0.6961], ["O", "8f", 0.1491, 0.004, 0.9769]], "relaxed_in": "B3LYP", "starting_structure": "a measured one from the Crystallography Open Database", "before_relaxation": {"space_group": "C2/c", "cell": {"a": 9.634, "b": 8.741, "c": 5.296, "beta": 106.9}, "sites": [["Na", "4e", 0, 0.1986, 0.25], ["V", "4e", 0, 0.5949, 0.25], ["Si", "8f", 0.2082, 0.0906, 0.7608], ["O", "8f", 0.1153, 0.4205, 0.144], ["O", "8f", 0.139, 0.2569, 0.6946], ["O", "8f", 0.1476, 0.0092, 0.9868]]}}, "values": {"volume_Å3_per_atom": 10.96, "density_g_per_cm3": 3.43, "band_gap_eV": 3.43, "least_direct_gap_eV": 3.43, "magnetic_order": "antiferromagnetic", "net_spin_moment_μB_per_formula_unit": 0.0, "largest_atomic_spin_moment_μB": 1.52}, "measured": ["Measured at 296 K: a = 9.634 Å, b = 8.741 Å, c = 5.296 Å and β = 106.90° (Ohashi et al., Acta Crystallographica C, 1994; COD 2010143). The relaxed volume is 2.7% larger. In the measured cell, the relaxed fractional coordinates put every atom within 0.08 Å of its measured place."], "notes_on_the_results": {"notes": ["Relaxed NaVSi₂O₆: space group C2/c, 20 atoms in the primitive cell, 10.96 Å³ per atom, 3.43 g/cm³", "Neighbours: Na has 8 O (6 at 2.37 to 2.42 and 2 at 2.93 Å) [2 more O at 3.49 Å]. V has 6 O (2 at 1.95, 2 at 2.08 and 2 at 2.10 Å) [VO₆ octahedron, angles 82 to 95°]. Si has 4 O at 1.60 to 1.65 Å [SiO₄ tetrahedron, angles 105 to 118°]. O1 has 1 Si at 1.63 Å, 2 V at 2.08 and 2.10 Å and 1 Na at 2.37 Å. O2 has 1 Si at 1.60 Å, 1 V at 1.95 Å (Si–O–V 149°) and 1 Na at 2.41 Å. O3 has 2 Si at 1.64 and 1.65 Å (141° apart) and 2 Na at 2.42 and 2.93 Å. The shortest Na–Si distance is 3.03 Å, Si–Si 3.11 Å, V–V 3.16 Å, Na–V 3.21 Å and V–Si 3.26 Å.", "Formation energy: −2.884 eV per atom, from bcc Na (space group Im-3m), bcc V (space group Im-3m), Si (space group Fd-3m) and O₂ molecules.", "Magnetism: antiferromagnetic, with no net moment. Spins are opposed in all of the V–V pairs at 3.16 Å. The spins form alternating (001) layers, 2.6 Å apart. The moments within atomic spheres, whose radii are about 0.4 of each atom's shortest bond and so grow with it, are V ±1.52 μB. r²SCAN searched the magnetic orders from 11 collinear starts, and its best with opposed spins was then relaxed in B3LYP, as were parallel spins. In B3LYP it lies 6.0 meV per V below them. In r²SCAN itself, the best order with opposed spins lies 10.2 meV per V below parallel spins.", "r²SCAN had relaxed the crystal to 10.67 Å³ per atom.", "Band gap (B3LYP): 3.43 eV, direct, at the zone-boundary point k = (1, 0, 0). The valence bands are as high at a point near k = (0, 0.67, 0), to within 0.01 eV. On this structure r²SCAN's gap is 1.05 eV, and direct. Here k is in the reciprocal axes of the conventional cell."]}, "run_times": {"this_calculation": ["r²SCAN single point, 6 runs (20 atoms): from 5 s (60 k-points, light settings) to 14 s (30 k-points, spin-polarised) on 4 vCPUs (AMD EPYC), summing to 65 s.", "r²SCAN single point, 14 runs (spin-polarised): from 9 s (40 atoms, 32 k-points, light settings) to 23 s (20 atoms, 175 k-points) on 16 vCPUs, summing to 3.6 min.", "r²SCAN relaxation, 2 runs (20 atoms, spin-polarised, 6 steps): 17 s (45 k-points) and 18 s (90 k-points) on 16 vCPUs (Intel Xeon).", "B3LYP single point, 2 runs (20 atoms, 30 k-points, spin-polarised): 85 to 98 s each on 16 vCPUs (AMD EPYC).", "PBEsol+U single point, 4 runs (20 atoms, 12 k-points, spin-polarised): 5 to 6 s each on 4 vCPUs (AMD EPYC), summing to 22 s.", "PBEsol+U search for the lowest filling of the orbitals, 2 runs (20 atoms, 12 k-points, spin-polarised, light settings): 21 to 40 s each on 4 vCPUs (AMD EPYC).", "B3LYP single point, 2 runs (20 atoms, 30 k-points, spin-polarised): 2.9 to 5.0 min each on 16 vCPUs.", "B3LYP relaxation, 2 runs (20 atoms, 30 k-points, spin-polarised): 4.6 min (7 steps) and 4.6 min (10 steps) on 16 vCPUs.", "r²SCAN single point with band energies, 2 runs (20 atoms, 175 k-points, spin-polarised): 28 s (bands at 107 k-points) and 39 s (bands at 38 k-points) on 16 vCPUs.", "B3LYP single point with band energies (20 atoms, 36 k-points, bands at 3 k-points, spin-polarised): 2.6 min on 16 vCPUs (AMD EPYC).", "Together these used 7.7 vCPU-hours."]}}